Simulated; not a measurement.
{"series": "W in place of Si at the grain boundaries of TiSi2 (C54)", "what_changes": "the boundary", "about": "These values are gathered from the members' own records, and the series may have further members that aren't given here. A pair of members is compared in the methods that have both. The methods disagree on it if two put it in opposite orders, each by more than any stated margin, and it's otherwise too close to tell if one is within that margin. Signs are counted likewise. A percentage is null where the mean size is within the margin. Agreement between methods doesn't show that they're right.", "quantities": [{"quantity": "segregation energy, in eV: the guest's lowest form at the boundary less its lowest in the bulk, so negative where it's bound", "methods_and_checks": ["r²SCAN relaxations, from a learned potential's search, with the other methods as single points on those structures, scaled to their own lattices. They're at 0 K, with one guest in a small periodic cell. A guest is kept to its named sort of site, in the bulk too, though it may prefer another. In our tests on 6 cases in conducting compounds, twice the area moved the lowest segregation energy by 0.03 eV on average (3% of the mean size, and at most 0.05 eV), and the change in the work of separation by 0.02 eV on average (2% of the mean size, and at most 0.03 eV). Harder searches on other potentials found a form over 0.05 eV lower, in the bulk or at the boundary, in 1 of 20 random cases, and on the faces in 1 of 20. The wider cells were of NiAl, RuAl and TiN, the searches were in those, ZrN and TaN, and neither had a silicide or an antisite. Too few measurements could be compared to pass or fail our segregation energies in conducting compounds. Against the only one, a loosely measured free energy in NiAl, r²SCAN bound the guest too strongly, by 438% of the measured size."], "members": [{"member": "(011) twin boundary", "r²SCAN": -0.32, "PBEsol": -0.31, "RPBE": -0.32}, {"member": "(131) twin boundary", "r²SCAN": -0.92, "PBEsol": -0.83, "RPBE": -0.82}, {"member": "(113) twin boundary", "r²SCAN": -1.81, "PBEsol": -1.77, "RPBE": -1.65}], "agreement": {"all methods": {"on_each_member's_sign": {"agree": 3, "disagree": 0}, "on_each_pair's_order": {"agree": 3, "disagree": 0}}, "PBEsol against r²SCAN": {"on_each_member's_sign": {"agree": 3, "disagree": 0}, "on_each_pair's_order": {"agree": 3, "disagree": 0}, "mean_difference": 0.0467, "mean_absolute_difference_as_percent_of_the_mean_size": 4.6, "mean_absolute_difference_in_changes_between_members_as_percent_of_their_mean_size": 5.4}, "RPBE against r²SCAN": {"on_each_member's_sign": {"agree": 3, "disagree": 0}, "on_each_pair's_order": {"agree": 3, "disagree": 0}, "mean_difference": 0.0867, "mean_absolute_difference_as_percent_of_the_mean_size": 8.5, "mean_absolute_difference_in_changes_between_members_as_percent_of_their_mean_size": 10.7}}}, {"quantity": "change in the ideal work of separation, in eV for each guest, when the boundary is parted into two free faces, with the guest in its lowest form on or just under either face", "methods_and_checks": ["r²SCAN relaxations, from a learned potential's search, with the other methods as single points on those structures, scaled to their own lattices. They're at 0 K, with one guest in a small periodic cell. A guest is kept to its named sort of site, in the bulk too, though it may prefer another. In our tests on 6 cases in conducting compounds, twice the area moved the lowest segregation energy by 0.03 eV on average (3% of the mean size, and at most 0.05 eV), and the change in the work of separation by 0.02 eV on average (2% of the mean size, and at most 0.03 eV). Harder searches on other potentials found a form over 0.05 eV lower, in the bulk or at the boundary, in 1 of 20 random cases, and on the faces in 1 of 20. The wider cells were of NiAl, RuAl and TiN, the searches were in those, ZrN and TaN, and neither had a silicide or an antisite. Too few measurements could be compared to pass or fail our changes to cohesion in conducting compounds. r²SCAN had the right sign for 0 of 2 guests that mechanical tests find to strengthen NiAl's boundaries, or for 2 of 2 with the guest left where the cut finds it. No other compound was checked."], "members": [{"member": "(011) twin boundary", "r²SCAN": -0.61, "PBEsol": -0.81, "RPBE": -0.59}, {"member": "(131) twin boundary", "r²SCAN": 0.13, "PBEsol": 0.08, "RPBE": 0.1}, {"member": "(113) twin boundary", "note": "A form that counts on the faces moves three or more of the host's atoms by over 0.6 Å in this narrow cell, so its energy may depend on the coverage. So its faces are metastable, and the value of a guest that disturbs them is unsure by up to about 0.5 eV. "}]}]}